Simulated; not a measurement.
{"formula": "NpSnCl6", "space_group": "R-3", "property": "band gap", "method": {"name": "HSE06, without phonons or spin–orbit coupling", "program": "dft", "known_error": "We have no test on such magnets, and in our tests on four magnetic dioxides of actinides HSE06 missed the measured gap by 0.3 eV on average."}, "notes": ["The least direct gap is taken within one spin.", "Spin–orbit coupling, which is left out, splits a partly filled f shell, and may change this gap markedly.", "Coordinates of k are in the reciprocal axes of the conventional cell.", "The remaining notes are on the crystal's structure and ground state.", "A partly filled 5f shell has several states in r²SCAN, and a calculation can end in one that is up to 0.1 eV per atom above the lowest, with another gap and another ranking of the magnetic orders.", "The ground state's moments on neptunium are the spins alone, without the orbital moments that spin–orbit coupling brings. The real moments on neptunium, and their order, may be quite different, or they may vanish.", "r²SCAN puts the filled 5f levels of neptunium too high and the empty ones too low, so the real gap may be much wider than r²SCAN's, as it was by 1.5 to 2 eV in our tests of three dioxides.", "r²SCAN+rVV10 can choose the wrong magnetic order, or give one to a crystal that really has none."], "caution": "The crystal's structure or ground state is in some doubt; see the notes after the results.", "structure": {"cell": {"a": 6.567, "c": 18.584}, "sites": [["Np", "3a", 0, 0, 0], ["Sn", "3b", 0, 0, 0.5], ["Cl", "18f", 0.0216, 0.3359, 0.9192]], "relaxed_in": "r²SCAN+rVV10", "starting_structure": "a calculated one from the Open Quantum Materials Database"}, "values": {"band_gap_eV": 2.34, "gap_type": "indirect", "valence_top_at": "zone-boundary point k = (0, 0, 1.5)", "conduction_bottom_at": "zone-boundary point k = (0, 0.5, 1)", "least_direct_gap_eV": 2.54, "least_direct_gap_at": "zone-boundary point k = (0, 0, 1.5)", "band_gap_with_spin_orbit_eV": null}, "ground_state": {"method": "r²SCAN+rVV10", "program": "dft", "energy_above_hull_meV_per_atom": 53, "band_gap_eV": 1.27, "band_gap_with_spin_orbit_eV": 1.19, "magnetic_order": "ferromagnetic", "kind_of_order_is_decided_in_this_method": false}, "notes_on_the_results": {"notes": ["Both edges belong to the majority spin.", "HSE06 with spin–orbit coupling isn't set up here for magnets. The change that the coupling makes in r²SCAN+rVV10 would leave a gap of 2.26 eV, but what it does to this partly filled shell there needn't hold in HSE06.", "The remaining notes are on the crystal's structure and ground state.", "The magnetic order is undecided, since the lowest states are too close to rank with confidence.", "The gap depends on the order: in r²SCAN+rVV10 and on the same k-points, another state, with opposed spins and no net moment, has a gap that is 0.09 eV wider."]}, "run_times": {"this_property": ["HSE06 single point with band energies, 2 runs (8 atoms, 50 k-points, bands at 3 k-points, spin-polarised): 1.9 to 3.2 min each on 16 vCPUs.", "PBEsol+U single point, 2 runs (8 atoms, 16 k-points, spin-polarised): 5 to 7 s each on 4 vCPUs (AMD EPYC).", "PBEsol+U search for the lowest filling of the orbitals (8 atoms, 16 k-points, spin-polarised, light settings): 19 s on 4 vCPUs (AMD EPYC).", "Together these used 83 vCPU-minutes."]}}